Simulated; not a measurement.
{"formula": "AgV2AsO8", "space_group": "P-3m1", "property": "effective masses", "method": {"name": "r²SCAN without spin–orbit coupling or phonons, as the bare bands' conductivity masses, averaged over each edge's carriers at 300 K", "program": "The DFT code and BoltzTraP2 26.3.1", "known_error": "We have no test on bands as narrow as its holes', whose masses depend strongly on the functional, and whose real carriers often hop as small polarons, while in our tests the electrons' masses of 12 semiconductors were 8% off HSE06's."}, "notes": ["A carrier's mass is the harmonic mean over directions.", "The distance to the next band is the least at one k-point, among the states within 0.1 eV of the edge.", "Values are capped at 50 mₑ. A heavier mass is only rough, and the interpolation's noise can make it far too light.", "The remaining notes are on the crystal's structure and ground state.", "r²SCAN puts Cu's and Ag's filled d levels too high, so such a compound's gap is typically 0.8 to 1.5 eV too narrow, and can close."], "caution": "Some of these results are doubtful; see the notes after them.", "structure": {"cell": {"a": 5.394, "c": 6.414}, "sites": [["Ag", "1a", 0, 0, 0], ["V", "2d", "1/3", "2/3", 0.2483], ["As", "1b", 0, 0, 0.5], ["O", "2d", "1/3", "2/3", -0.001], ["O", "6i", 0.1549, 0.8451, 0.3313]], "relaxed_in": "r²SCAN", "starting_structure": "a calculated one from the Alexandria database"}, "values": {"electron_mass_mₑ": 2.0, "electron_masses_by_direction_mₑ": {"in the ab plane": 1.3, "along c": "over 50"}, "electron_density_of_states_mass_mₑ": 8.1, "effective_density_of_conduction_states_at_300_K_per_cm3": 5.7e+20, "conduction_bottom_at": "L", "distance_to_the_next_conduction_band_eV": 0.43, "hole_mass_mₑ": 7.5, "hole_masses_by_direction_mₑ": {"in the ab plane": 16, "along c": 3.6}, "hole_density_of_states_mass_mₑ": 18, "effective_density_of_valence_states_at_300_K_per_cm3": 2e+21, "valence_top_at": "M", "distance_to_the_next_valence_band_eV": 0.0}, "ground_state": {"method": "r²SCAN", "program": "dft", "energy_above_hull_meV_per_atom": 82, "magnetic_order": "none"}, "notes_on_the_results": {"notes": ["The conduction band comes within 0.02 eV of its bottom at M too.", "Electrons, whose edge lies at L: 1.32 mₑ in the ab plane and 1100 along c, with a harmonic mean of 1.97. Their band comes within 0.02 eV of that edge at M, where the gap counts as direct. Their density-of-states mass, with all bands and valleys, is 8.05 mₑ. At the edge's own wavevector, the next band lies 0.50 eV higher. Among the states within 0.1 eV of the edge, that vertical distance falls to about 0.43 eV.", "With spin–orbit coupling the valence top is at Γ, so the holes' masses may differ from these."]}, "run_times": {"this_property": ["r²SCAN single point with band energies, 2 runs (12 atoms, 72 k-points): 11 s (bands at 55 k-points) and 12 s (bands at 63 k-points) on 4 vCPUs (AMD EPYC).", "r²SCAN single point with band energies, 3 runs (12 atoms, 72 k-points): from 8 s (bands at 287 k-points) to 10 s (bands at 320 k-points) on 16 vCPUs (AMD EPYC), summing to 27 s.", "BoltzTraP2, band interpolation and Boltzmann transport (12 atoms, 4 bands, 369 irreducible k-points): 6 s on 4 vCPUs (AMD EPYC).", "Together these used 9.1 vCPU-minutes."]}}